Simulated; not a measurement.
{"formula": "Ca2NiCu3Sn4", "space_group": "P-4m2", "property": "plasma frequency and Fermi velocity", "method": {"name": "r²SCAN", "program": "The DFT code and BoltzTraP2 26.3.1", "known_error": "In our tests on 28 metals, its plasma frequencies missed the measured ones by 13% in the median and were mostly too high, most of all in the magnets Fe and FeSn, at 1.7 and 2.6 times the measured."}, "notes": ["BoltzTraP2 interpolated the bands from 1560 irreducible k-points. The sums over the Fermi surface are at 300 K, without spin–orbit coupling. The plasma frequency is Drude's, unscreened. All electrons are taken to have one mean free path λ, which isn't calculated. Correlations that make electrons heavier are left out."], "values": {"plasma_frequency_eV": 5.25, "rms_fermi_velocity_1e5_m_per_s": 7.14, "resistivity_times_mean_free_path_1e-16_ohm_m2": 13.3, "lowest_plasma_frequency_eV": 3.52, "highest_plasma_frequency_eV": 5.93, "resistivity_times_mean_free_path_along_best_axis_1e-16_ohm_m2": 10.6, "resistivity_times_mean_free_path_along_worst_axis_1e-16_ohm_m2": 26.6}, "structure": {"cell": {"a": 4.425, "c": 10.598}, "sites": [["Ca", "2g", 0, 0.5, 0.2354], ["Ni", "1a", 0, 0, 0], ["Cu", "1b", 0.5, 0.5, 0], ["Cu", "2g", 0, 0.5, 0.6395], ["Sn", "1c", 0.5, 0.5, 0.5], ["Sn", "1d", 0, 0, 0.5], ["Sn", "2g", 0, 0.5, 0.8795]], "relaxed_in": "r²SCAN", "starting_structure": "a calculated one from the Alexandria database"}, "ground_state": {"method": "r²SCAN", "program": "dft", "energy_above_hull_meV_per_atom": 45, "magnetic_order": "none"}, "notes_on_the_results": {"notes": ["The plasma frequency is 5.93 eV in the ab plane and 3.52 along c, with a root mean square of 5.25. On their own k-mesh, these sums have 0.43 states per eV and atom at the Fermi level.", "The resistivity times λ is 10.6 × 10⁻¹⁶ Ω m² in the ab plane and 26.6 along c, with a harmonic mean of 13.3."]}, "run_times": {"this_property": ["r²SCAN single point with band energies (10 atoms, 256 k-points, bands at 50 k-points): 52 s on 4 vCPUs (Intel Xeon).", "r²SCAN single point with band energies, 9 runs (10 atoms, 256 k-points): from 19 s (bands at 105 k-points) to 70 s (bands at 320 k-points) on 16 vCPUs, summing to 5.5 min.", "BoltzTraP2, band interpolation and Boltzmann transport, 5 runs (10 atoms, 6 bands): from 6 s (252 irreducible k-points) to 25 s (1,560 irreducible k-points) on 4 vCPUs (AMD EPYC), summing to 57 s.", "Together these used 96 vCPU-minutes."]}}